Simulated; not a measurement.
{"formula": "MgVB4", "space_group": "P6/mmm", "property": "orbital make-up of the electronic states", "method": {"name": "r²SCAN, with Löwdin's projections of the states", "program": "our DFT code", "known_error": "In our tests on 61 crystals, our DFT code and VASP agreed within 0.05 eV on a centre and 1 point on a share nine times in ten, but another choice of orbitals often changes a share by 10 to 60% of itself, and typically moves a centre by 0.1 eV, or by 0.3 for an early metal's d and 0.7 for a metal's p."}, "notes": ["Our DFT code projects the states on free atoms' orbitals, made orthogonal by Löwdin's method, and our own script averages over energy, so counts and shares are approximate.", "A shell's centre is the mean energy of the middle 80% of its filled states, over all its element's atoms, and its marks are the means around their 10% and 90% points. Its count includes its share of the bonds, so a formally empty shell has one too.", "Energies are from the Fermi level, and states are counted down to −17 eV. A shell may have gaps between its marks, so its centre is a mean and needn't be a level. Weight in a distant band can pull a mark far out, and the centre too.", "Densities of states are of both spins, and are converged to about 5%, except beside narrow peaks and in dips. Those at the Fermi level are averaged over about 0.1 eV, so beside a steep edge they take in its tail.", "The rest of the states lies in shells that aren't named, such as most elements' outer s, or in no orbital, as between the atoms. Most metals' empty p shells aren't projected on, so their neighbours' counts and shares take in part of that weight.", "The remaining notes are on the crystal's structure and ground state.", "A non-collinear magnetic order, of which none was calculated, may be lower.", "r²SCAN can give a metal moments that are too large, or that the real one lacks, and can choose the wrong order."], "structure": {"cell": {"a": 2.994, "c": 6.737}, "sites": [["Mg", "1a", 0, 0, 0], ["V", "1b", 0, 0, 0.5], ["B", "4h", "1/3", "2/3", 0.2694]], "relaxed_in": "r²SCAN", "starting_structure": "a calculated one, made by putting other elements into a structure from the Materials Project or the Crystallography Open Database and relaxing it with the learned potential PET-OMat"}, "values": {"filled_shells": {"V 3d": {"electrons_per_atom": 3.8, "centre_eV": -2.9, "lower_mark_eV": -7.3, "upper_mark_eV": -0.4}, "B 2p": {"electrons_per_atom": 2.8, "centre_eV": -4.99, "lower_mark_eV": -9.9, "upper_mark_eV": -1.9}}, "states_at_the_fermi_level_per_eV_per_atom": 0.18, "mean_states_per_eV_per_atom_in_ranges_from_the_fermi_level": {"−1.5 to 0 eV": 0.2, "−0.3 to 0 eV": 0.26, "0 to 0.3 eV": 0.18, "0 to 1.5 eV": 0.34}, "shares_at_the_fermi_level_percent": {"V 3d": 57, "B 2p": 34, "the rest": 9}, "states_at_the_fermi_level_per_eV_per_atom_of_its_element": {"V 3d": 0.63, "B 2p": 0.092}}, "ground_state": {"method": "r²SCAN", "program": "our DFT code", "energy_above_hull_meV_per_atom": 14, "magnetic_order": "antiferromagnetic"}, "notes_on_the_results": {"notes": ["Within 1.5 eV of the Fermi level the density of states, per eV and atom and averaged over about 0.1 eV, is highest (0.65) at +1.25 eV. Within 1.5 eV of the Fermi level it is lowest (0.13) at −0.60 eV."]}, "run_times": {"this_property": ["Our DFT code, r²SCAN single point with density of states (12 atoms, 12×12×12 k-mesh, 22×22×22 k-mesh for the density of states, spin-polarised): 94 s on 16 vCPUs (AMD EPYC)."]}}